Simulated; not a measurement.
{"formula": "Cu2ZnGeS4", "space_group": "I-4", "property": "point defect", "of": {"defect": "Cu on Zn's site"}, "method": {"name": "HSE06 supercell at one k-point, with the atoms held where r²SCAN left them after a search in PBEsol, and corrected for its size", "program": "VASP 6.6.1, with our DFT code for the band gap and the permittivities, and pydefect 0.10.1 for the correction", "known_error": "This sort of defect wasn't checked systematically, but donors' levels deeper than 0.1 eV were 0.3 eV from measured ones on average, and anion vacancies' 0.5 eV."}, "notes": ["Charges from +3 to −3 were calculated, in a supercell of 48 atoms whose images lie 9.9 Å apart. There, at one mean-value k-point, away from Γ, VASP relaxed 21 defect structures with PBEsol, and then, with r²SCAN, the best at each charge that the defect held. A relaxation stops, often at its first step in the second functional, once it is predicted to gain under 4 meV more in the first or 8 meV in the second, and that gain is counted. One that runs out of steps may have up to 50 meV left. The size correction (after Kumagai and Oba) uses a static permittivity of 10.3 to 10.7 by axis.", "Only the nearest neighbours are listed, so longer bonds may be left out.", "The remaining notes are on the crystal's structure and ground state.", "r²SCAN puts Cu's and Ag's filled d levels too high, so such a compound's gap is typically 0.6 to 1.1 eV too narrow, and can close."], "caution": "Some of these results are doubtful; see the notes after them.", "structure": {"cell": {"a": 5.308, "c": 10.526}, "sites": [["Cu", "2a", 0, 0, 0], ["Cu", "2c", 0, 0.5, 0.25], ["Zn", "2b", 0, 0, 0.5], ["Ge", "2d", 0, 0.5, 0.75], ["S", "8g", 0.2423, 0.2501, 0.8729]], "relaxed_in": "r²SCAN", "starting_structure": "a calculated one from the Materials Cloud three-dimensional crystals database, as copied in the data set Massive Atomic Diversity"}, "values": {"host_band_gap_eV": 1.9, "stable_charges": [0, -1], "transition_levels": [{"charges": "0/-1", "above_valence_band_eV": null, "below_conduction_band_eV": null}]}, "ground_state": {"method": "r²SCAN", "program": "our DFT code", "energy_above_hull_meV_per_atom": 0, "magnetic_order": "none"}, "notes_on_the_results": {"notes": ["VASP then ran HSE06 on four of the defect's structures and on the perfect cell, with the atoms held. Those are the states that were stable in r²SCAN or might become so, and the hybrid hasn't tested any other charge. The valence-band top is the perfect cell's highest level, moved by r²SCAN's step from its k-point to the true top, and the gap of 1.9 eV is HSE06's by our DFT code.", "A carrier that is widely spread in r²SCAN isn't shown to be localised in the hybrid. In so small a cell its exchange with itself and the size correction then make its level too deep, so that isn't settled. In our tests such acceptors came out 0.15 to 0.35 eV deeper than measured.", "As the Fermi level rises through the gap, the defect's charge goes from 0 to −1. (0/−1) isn't settled, and came out 0.42 eV above the valence-band top and 1.48 eV below the conduction-band bottom. No positive state was found to be stable in the gap (though the crossing (+1/0) lies only 0.13 eV inside the valence band).", "Counting from the valence-band top, the study from r²SCAN's energies, in the same gap, has (0/−1) at 0.18 eV. Not all of that study's levels are settled.", "At a charge of −1, it has 4 S at 2.27 Å, where Zn had 4 S at 2.33 Å. At a charge of 0, with one unpaired electron and 37% of the atoms' spin on one Cu and two S, it has 4 S at 2.28 Å, where Zn had 4 S at 2.33 Å.", "Where Cu has a partly filled d or f shell, its levels are less sure, since its structures and spins are r²SCAN's, and a hybrid too can misplace such a shell. Not every starting structure settled in the search for a distortion that traps a hole at a charge of −3, so a lower state at a charge of −2 may have been missed."]}, "run_times": {"this_property": ["Our DFT code, r²SCAN single point (8 atoms, 75 k-points): 6 s on 4 vCPUs (AMD EPYC).", "Our DFT code, HSE06 single point with band energies (8 atoms, 5×5×5 k-mesh, bands at 1 k-point): 59 s on 16 vCPUs (AMD EPYC).", "Our DFT code, r²SCAN single point with band energies (8 atoms, 128 k-points, bands at 4 k-points): 8 s on 4 vCPUs (AMD EPYC).", "Our DFT code, r²SCAN DFPT Γ-point phonons, permittivity and Born charges with their ground state (8 atoms, 144 k-points, 9×9×9 k-mesh for the density and further k-points of its own for the field's response): 57 s on 16 vCPUs (AMD EPYC).", "pydefect, finite-size charge corrections, 27 runs: 2 to 3 s each on 4 vCPUs (AMD EPYC), summing to 65 s.", "Its runs, timed or not, include those on the perfect crystal, and the semilocal search for the defect's structures."]}}